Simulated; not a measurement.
{"formula": "Fe15Ge", "space_group": "Cmmm", "property": "surface energy and work function", "of": {"face": "(0 0 1)", "terminations": ["Fe3Ge, with 4 Fe at 2.03 Å beneath it as cut", "4 Fe, with 4 Fe at 2.01 Å and 4 Fe at 4.02 Å beneath it as cut"]}, "method": {"name": "r²SCAN on a slab", "program": "dft", "known_error": "In our r²SCAN tests on four faces of Fe and Ni, work functions were 0.25 to 1.0 eV too low, and Fe's mean surface energy matched measurement; other magnets' are untested."}, "notes": ["The slab was started in the crystal's magnetic order, and no other was tried at the face.", "The surface stress is rough: in our test on one face of a metal, it went from 0.8 to 1.9 N/m with the mesh and the thickness.", "The moments are sizes, for each element's outermost atoms, however deep those lie. Each is within a sphere whose radius is about 0.4 of its atom's shortest bond, so a change in that bond at the face changes the value by that alone.", "The cut breaks 51.3 Fe–Fe (2.48 to 2.88 Å) and 17.1 Fe–Ge (2.52 to 2.85 Å) bonds per nm², for the two new faces together.", "The slab's two sides differ, so its energy and stress are their means, and any pair of numbers is in the order of the terminations.", "The slab is bare and stoichiometric. A learned potential (PET-OMat) chose its cut and starting positions, from which r²SCAN relaxed it, with its middle held. A reconstruction may have been missed, and no other thickness was tried.", "The remaining notes are on the crystal's structure and ground state.", "r²SCAN can give a metal moments that are too large, or that the real one lacks, and can choose the wrong order."], "structure": {"cell": {"a": 5.768, "b": 8.107, "c": 8.082}, "sites": [["Fe", "2a", 0, 0, 0], ["Fe", "2b", 0.5, 0, 0], ["Fe", "2c", 0.5, 0, 0.5], ["Fe", "4e", 0.25, 0.25, 0], ["Fe", "4f", 0.25, 0.25, 0.5], ["Fe", "8n", 0, 0.2485, 0.2506], ["Fe", "8o", 0.2551, 0, 0.2469], ["Ge", "2d", 0, 0, 0.5]], "relaxed_in": "r²SCAN", "starting_structure": "a guess, made by putting other elements into another crystal's structure, and relaxing or resizing it with learned potentials", "slab": {"atoms": 32, "thickness_A": 16.2, "surface_cell": {"a": 4.97, "b": 4.97, "gamma": 109.1}}}, "values": {"mean_surface_energy_J_per_m2": 2.2, "work_function_eV": [4.45, 4.86], "mean_tensile_surface_stress_averaged_over_directions_N_per_m": 1.9, "outer_atoms_move_out_from_slab_middle_A": [{"Fe": {"least": -0.11, "greatest": 0.0}, "Ge": 0.16}, {"Fe": -0.02}], "moment_within_spheres_of_topmost_atoms_μB": [{"Fe": 2.83}, {"Fe": 2.96}], "their_moment_within_spheres_in_the_crystal_μB": [{"Fe": 2.65}, {"Fe": 2.75}]}, "ground_state": {"method": "r²SCAN", "program": "dft", "energy_above_hull_meV_per_atom": 0, "magnetic_order": "ferromagnetic"}, "run_times": {"this_property": ["The learned potential PET-OMat, first guess at the structure, which DFT may not use (16 atoms): 9 s on 4 vCPUs (AMD EPYC).", "The learned potential PET-OMat, screening and relaxations of candidate slabs, 3 runs (at most 96 atoms): from 49 s (1 face) to 1.9 min (12 faces) on 16 vCPUs (AMD EPYC), summing to 3.6 min.", "r²SCAN relaxation in a fixed cell, 3 runs (spin-polarised, cell with vacuum): from 2.8 min (32 atoms, 64 k-points, 5 steps) to 7.8 min (48 atoms, 40 k-points, 5 steps) on 16 vCPUs, summing to 14 min.", "r²SCAN single point, 6 runs (spin-polarised): from 37 s (16 atoms, 1,089 k-points) to 5.6 min (48 atoms, 77 k-points, cell with vacuum) on 16 vCPUs, summing to 16 min.", "Together these used 8.8 vCPU-hours.", "These runs were for 3 cuts of its faces together."]}}